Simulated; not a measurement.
{"formula": "Co3Al2Si3O12", "space_group": "Ia-3d", "property": "the elastic constants, and the bulk, shear and Young's moduli", "method": {"name": "small strains, starting from the crystal as relaxed in BEEF-vdW", "program": "VASP 6.6.1", "run_in": "BEEF-vdW", "as_run": ["VASP strained the relaxed crystal, in BEEF-vdW."], "in_general": "The cell is strained slightly along each independent direction, its atoms are relaxed, and the elastic constants are read from the stresses, in the ground state's own method and magnetic order. The moduli are Hill's means for a dense polycrystal at 0 K. They say how a perfect crystal gives at first, and nothing of when it yields or breaks. Our DFT code, VASP or ABINIT gives the forces and stresses, and our own scripts fit the constants to them. Outside our DFT code they also relax the atoms, and they correct VASP's stress for its cutoff."}, "notes": ["VASP strained the relaxed crystal, in BEEF-vdW."], "caution": "Some of these results are doubtful; see the notes after them.", "structure": {"cell": {"a": 11.594}, "sites": [["Co", "24c", 0.125, 0, 0.25], ["Al", "16a", 0, 0, 0], ["Si", "24d", 0.375, 0, 0.25], ["O", "96h", 0.034, 0.0503, 0.6529]], "relaxed_in": "BEEF-vdW", "starting_structure": "a measured one from the Crystallography Open Database"}, "values": {"bulk_modulus_in_GPa": null, "shear_modulus_in_GPa": null, "Young's_modulus_in_GPa": null}, "notes_on_the_results": {"notes": ["Stiffness: no reliable result. A strained cell lies 0.1 meV per atom higher than it would if its stress were linear in the strain, so the stresses give no reliable elastic constants. That can happen where a strain lets an open shell's orbitals or spins settle into another state, or where the crystal is near an instability.", "A linear fit to the stresses all the same gives, in GPa, C₁₁ = 274, C₁₂ = 103, C₄₄ = 79.4 (atoms relaxed under strains of about 1%). Hill's mean of those gives a bulk modulus of 160 GPa and a shear modulus of 81.7 GPa. These numbers may be far off, and don't count as results."]}, "run_times": {"this_calculation": ["The learned potential PET-OMat, finite-difference Hessian to precondition DFT's relaxation, 3 runs (80 atoms): 19 to 36 s each on 4 vCPUs (AMD EPYC), summing to 90 s.", "VASP, BEEF-vdW relaxation in a fixed cell for the elastic constants, 3 runs (80 atoms, 3×3×3 k-mesh, spin-polarised): from 52 min (4 steps) to 3.0 h (7 steps) on 32 vCPUs (AMD EPYC), summing to 5.4 h.", "Together these used 172 vCPU-hours."]}}